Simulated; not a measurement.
{"formula": "C19H13BrOS", "space_group": "P-1", "property": "spin–orbit splittings at the band edges", "method": {"name": "r²SCAN with spin–orbit coupling", "program": "dft", "known_error": "In our tests on 11 semiconductors with no atom heavier than tellurium, r²SCAN's split-off energies were typically 5% under the measured ones (in Carrier and Wei, arXiv:cond-mat/0403409), while its gaps are usually too narrow, and its spin splittings have had only one test against measurement (Sakano et al., arXiv:1205.3005)."}, "notes": ["The bands, and so the gap, were made self-consistent with spin–orbit coupling, with no atom moved.", "The crystal has an inversion, which with time reversal keeps every level twofold, so no band's spins are split.", "Coordinates of k are in the reciprocal axes of the conventional cell.", "The remaining notes are on the crystal's structure and ground state.", "In a crystal of molecules, the gap in r²SCAN+rVV10 was typically 35 to 45% narrower than by G₀W₀ in our tests."], "values": {"r²SCAN_gap_without_the_coupling_eV": 2.57, "r²SCAN_gap_with_the_coupling_eV": 2.57, "valence_top_at": "zone-boundary point k = (0.5, 0, −0.5)", "conduction_bottom_at": "zone-boundary point k = (0, 0.5, −0.5)", "valence_spin_splitting_meV": 0, "valence_spin_splitting_coefficient_α_eV_Å": 0, "conduction_spin_splitting_meV": 0, "conduction_spin_splitting_coefficient_α_eV_Å": 0}, "structure": {"cell": {"a": 9.266, "b": 9.37, "c": 9.723, "alpha": 94.25, "beta": 115.6, "gamma": 106.03}, "sites": [["C", "2i", 0.01, 0.3889, 0.1343], ["C", "2i", 0.0724, 0.9053, 0.8151], ["C", "2i", 0.0788, 0.1563, 0.1745], ["C", "2i", 0.1192, 0.3061, 0.1452], ["C", "2i", 0.1323, 0.8905, 0.4677], ["C", "2i", 0.1374, 0.6747, 0.8572], ["C", "2i", 0.1796, 0.8233, 0.8331], ["C", "2i", 0.1966, 0.0798, 0.1916], ["C", "2i", 0.2159, 0.9398, 0.2341], ["C", "2i", 0.2664, 0.371, 0.1274], ["C", "2i", 0.3357, 0.149, 0.1692], ["C", "2i", 0.3405, 0.3498, 0.6253], ["C", "2i", 0.3502, 0.2856, 0.7519], ["C", "2i", 0.3623, 0.9342, 0.2338], ["C", "2i", 0.3747, 0.293, 0.1364], ["C", "2i", 0.4285, 0.3251, 0.5462], ["C", "2i", 0.4506, 0.1946, 0.7998], ["C", "2i", 0.4579, 0.8311, 0.2769], ["C", "2i", 0.4703, 0.7643, 0.4038], ["H", "2i", 0.0467, 0.5054, 0.1221], ["H", "2i", 0.0394, 0.8205, 0.4975], ["H", "2i", 0.1048, 0.0196, 0.7956], ["H", "2i", 0.1238, 1.0044, 0.4683], ["H", "2i", 0.2193, 0.6089, 0.8657], ["H", "2i", 0.2595, 0.8978, 0.5533], ["H", "2i", 0.2958, 0.8726, 0.8258], ["H", "2i", 0.2917, 0.4851, 0.106], ["H", "2i", 0.2796, 0.3045, 0.8117], ["H", "2i", 0.4032, 0.7851, 0.4665], ["H", "2i", 0.4163, 0.3729, 0.4454], ["H", "2i", 0.4583, 0.143, 0.8979], ["H", "2i", 0.4872, 0.3413, 0.123], ["O", "2i", 0.4347, 0.0601, 0.1909], ["S", "2i", 0.0805, 0.7979, 0.2738], ["Br", "2i", 0.2043, 0.4748, 0.5572]], "relaxed_in": "r²SCAN+rVV10", "starting_structure": "a measured one from the Crystallography Open Database"}, "ground_state": {"method": "r²SCAN+rVV10", "program": "dft", "energy_above_hull_meV_per_atom": 191, "magnetic_order": "none"}, "notes_on_the_results": {"notes": ["Without the coupling, neither edge is a threefold level that lies clear of the other bands, so no split-off energy is given."]}, "run_times": {"this_property": ["r²SCAN single point, 2 runs (70 atoms): 20 s (18 k-points) and 64 s (4×4×4 k-mesh) on 16 vCPUs (Intel Xeon).", "r²SCAN single point with band energies, 2 runs (70 atoms, 18 k-points): 38 s (bands at 44 k-points) and 97 s (bands at 80 k-points) on 16 vCPUs (Intel Xeon).", "r²SCAN+SOC single point with band energies (70 atoms, 18 k-points, with a search for the band edges over many further k-points): 50 s on 16 vCPUs (Intel Xeon).", "Together these used 72 vCPU-minutes."]}}